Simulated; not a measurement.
{"formula": "Rb4Fe3F12", "space_group": "C2/m", "property": "electric field gradients and quadrupole couplings", "method": {"name": "r²SCAN+U (U = 2.5 eV on Fe)", "program": "dft", "known_error": "In our tests on 74 crystals, none a known magnet or with a U, 83 quadrupole couplings lay typically 10% from the measured ones, but small ones can be far off, and in four salts with nearly degenerate d orbitals Fe's Mössbauer splittings were mostly 1.6 to 3 times too large."}, "notes": ["The gradients are for atoms at rest. Vzz is the tensor's principal value of largest size. A coupling is the size of eQVzz/h, for the isotope's tabulated quadrupole moment Q (Stone, IAEA, INDC(NDS)-0833, 2021). A site's number counts its element's sites in the structure's order.", "The gradients are those of the magnetic state, whose order, uneven filling of the orbitals or slight distortion can give a site a gradient or an asymmetry that the structure's symmetry forbids. Where it makes a site's atoms differ, the largest is given. An NQR line leaves out the hyperfine field of that order, which would split it.", "The remaining notes are on the crystal's structure and ground state.", "In our tests on five chlorides and bromides, the gap in r²SCAN with a U was up to 1.5 eV too narrow. We have tested no fluoride, whose gap may be several eV too narrow.", "r²SCAN+U can choose the wrong magnetic order, or give one to a crystal that really has none.", "With a U, an order of the d orbitals can distort a crystal far more than it really does."], "caution": "The crystal's structure or ground state is in some doubt; see the notes after the results.", "values": {"sites": {"Rb1": {"Vzz_1e21_V_per_m2": 1.36, "asymmetry": 0.04, "Vzz_axis": "at 40° to its shortest bond (to F)", "isotope": "87Rb", "quadrupole_coupling_size_MHz": 4.38, "highest_NQR_line_MHz": 2.19}, "Rb2": {"Vzz_1e21_V_per_m2": -2.75, "asymmetry": 0.07, "Vzz_axis": "at 38° to its shortest bond (to F)", "isotope": "87Rb", "quadrupole_coupling_size_MHz": 8.88, "highest_NQR_line_MHz": 4.44}, "Fe1": {"Vzz_1e21_V_per_m2": 20.1, "asymmetry": 0.11}, "Fe2": {"Vzz_1e21_V_per_m2": 2.09, "asymmetry": 0.23}, "F1": {"Vzz_1e21_V_per_m2": 9.51, "asymmetry": 0.08}, "F2": {"Vzz_1e21_V_per_m2": 6.83, "asymmetry": 0.18}, "F3": {"Vzz_1e21_V_per_m2": 9.65, "asymmetry": 0.05}, "F4": {"Vzz_1e21_V_per_m2": 6.86, "asymmetry": 0.18}}}, "structure": {"cell": {"a": 10.174, "b": 5.872, "c": 10.133, "beta": 109.06}, "sites": [["Rb", "4i", 0.1381, 0, 0.4113], ["Rb", "4i", 0.2866, 0, 0.8668], ["Fe", "2a", 0, 0, 0], ["Fe", "4i", 0.4178, 0, 0.2503], ["F", "4i", 0.2165, 0, 0.122], ["F", "4i", 0.3912, 0, 0.6485], ["F", "8j", 0.0441, 0.2593, 0.8809], ["F", "8j", 0.1263, 0.2629, 0.6472]], "relaxed_in": "r²SCAN+U (U = 2.5 eV on Fe)", "starting_structure": "a guess, made by putting other elements into another crystal's structure, and relaxing or resizing it with learned potentials"}, "ground_state": {"method": "r²SCAN+U", "program": "dft", "energy_above_hull_meV_per_atom": 2, "magnetic_order": "ferrimagnetic", "kind_of_order_is_decided_in_this_method": false}, "notes_on_the_results": {"notes": ["The remaining notes are on the crystal's structure and ground state.", "The crystal's relaxation began in space group R-3m with 19 atoms in the primitive cell, and didn't keep that symmetry.", "The magnetic order is undecided, since the lowest states are too close to rank with confidence.", "The electrons with a U may settle in several states, and this is the lowest that a search found in this cell."]}, "run_times": {"this_property": ["r²SCAN+U single point with electric field gradients (19 atoms, 160 k-points, spin-polarised): 38 s on 16 vCPUs (Intel Xeon)."]}}